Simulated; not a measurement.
{"formula": "YFe3Ge2", "space_group": "C2/m", "property": "orbital make-up of the electronic states", "method": {"name": "r²SCAN, with Löwdin's projections of the states", "program": "our DFT code", "known_error": "In our tests on 61 crystals, our DFT code and VASP agreed within 0.05 eV on a centre and 1 point on a share nine times in ten, but another choice of orbitals often changes a share by 10 to 60% of itself, and typically moves a centre by 0.1 eV, or by 0.3 for an early metal's d and 0.7 for a metal's p."}, "notes": ["Our DFT code projects the states on free atoms' orbitals, made orthogonal by Löwdin's method, and our own script averages over energy, so counts and shares are approximate.", "A shell's centre is the mean energy of the middle 80% of its filled states, over all its element's atoms, and its marks are the means around their 10% and 90% points. Its count includes its share of the bonds, so a formally empty shell has one too.", "Energies are from the Fermi level, and states are counted down to −12 eV, or −17 for Y 4d, Ge 4s and Ge 4p. A shell may have gaps between its marks, so its centre is a mean and needn't be a level. Weight in a distant band can pull a mark far out, and the centre too.", "Densities of states are of both spins, and are converged to about 5%, except beside narrow peaks and in dips. Those at the Fermi level are averaged over about 0.1 eV, so beside a steep edge they take in its tail.", "The rest of the states lies in shells that aren't named, such as most elements' outer s, or in no orbital, as between the atoms. Most metals' empty p shells aren't projected on, so their neighbours' counts and shares take in part of that weight.", "The d shell of Y is wide enough to take in part of the neighbours' states, so its weight in the filled states and at the Fermi level can be too high.", "The remaining notes are on the crystal's structure and ground state.", "r²SCAN puts the magnetic metals Cr, Fe and Co too low in energy beside many of their compounds, so one that has been made can seem unstable, most of all where that element is among its competing phases.", "r²SCAN can give a metal moments that are too large, or that the real one lacks, and can choose the wrong order."], "values": {"filled_shells": {"Y 4d": {"electrons_per_atom": 2.2, "centre_eV": -2.49, "lower_mark_eV": -7.9, "upper_mark_eV": -0.4}, "Fe 3d": {"electrons_per_atom": 6.8, "centre_eV": -2.68, "lower_mark_eV": -4.6, "upper_mark_eV": -0.9}, "Ge 4s": {"electrons_per_atom": 1.4, "centre_eV": -9.43, "lower_mark_eV": -11.1, "upper_mark_eV": -4.8}, "Ge 4p": {"electrons_per_atom": 3.2, "centre_eV": -3.53, "lower_mark_eV": -6.1, "upper_mark_eV": -1.1}}, "states_at_the_fermi_level_per_eV_per_atom": 0.36, "mean_states_per_eV_per_atom_in_ranges_from_the_fermi_level": {"−1.5 to 0 eV": 0.77, "−0.3 to 0 eV": 0.43, "0 to 0.3 eV": 0.36, "0 to 1.5 eV": 0.59}, "shares_at_the_fermi_level_percent": {"Fe 3d": 51, "Y 4d": 20, "Ge 4p": 20, "Ge 4s": 2, "the rest": 8}, "states_at_the_fermi_level_per_eV_per_atom_of_its_element": {"Y 4d": 0.43, "Fe 3d": 0.37, "Ge 4s": 0.018, "Ge 4p": 0.21}}, "structure": {"cell": {"a": 13.495, "b": 4.022, "c": 7.773, "beta": 115.02}, "sites": [["Y", "4i", 0.1542, 0, 0.0669], ["Fe", "4i", 0.0386, 0, 0.3728], ["Fe", "4i", 0.3137, 0, 0.5309], ["Fe", "4i", 0.4227, 0, 0.3471], ["Ge", "4i", 0.1871, 0, 0.6978], ["Ge", "4i", 0.4759, 0, 0.832]], "relaxed_in": "r²SCAN", "starting_structure": "a calculated one from the Alexandria database"}, "ground_state": {"method": "r²SCAN", "program": "our DFT code", "energy_above_hull_meV_per_atom": 22, "magnetic_order": "ferromagnetic"}, "notes_on_the_results": {"notes": ["Within 1.5 eV of the Fermi level the density of states, per eV and atom and averaged over about 0.1 eV, is highest (1.05) at −1.25 eV. Within 1.5 eV of the Fermi level it is lowest (0.33) at +0.10 eV."]}, "run_times": {"this_property": ["Our DFT code, r²SCAN single point with density of states (12 atoms, 405 k-points, 2,890-point k-mesh for the density of states, spin-polarised): 5.8 min on 16 vCPUs (Intel Xeon)."]}}